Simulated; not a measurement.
{"formula": "MgHfZn6", "space_group": "Amm2", "property": "electric field gradients and quadrupole couplings", "method": {"name": "r²SCAN", "program": "dft", "known_error": "In our tests on 74 crystals, 83 quadrupole couplings of various elements lay typically 10% from the measured ones, and within 25% four times in five, though small ones can be far off."}, "notes": ["The gradients are for atoms at rest. Vzz is the tensor's principal value of largest size. A coupling is the size of eQVzz/h, for the isotope's tabulated quadrupole moment Q (Stone, IAEA, INDC(NDS)-0833, 2021). A site's number counts its element's sites in the structure's order.", "Spin–orbit coupling is left out, which can move the gradients at and beside Hf. In our tests it moved some heavy elements' by next to nothing, and Bi's in Bi₂Se₃ by over half."], "caution": "Some of these results are doubtful; see the notes after them.", "structure": {"cell": {"a": 4.242, "b": 6.406, "c": 9.273}, "sites": [["Mg", "2a", 0, 0, 0], ["Hf", "2b", 0.5, 0, 0.2536], ["Zn", "2a", 0, 0, 0.4465], ["Zn", "2b", 0.5, 0, 0.8028], ["Zn", "4d", 0, 0.2066, 0.7238], ["Zn", "4e", 0.5, 0.2061, 0.5309]], "relaxed_in": "r²SCAN", "starting_structure": "a calculated one from the Alexandria database"}, "values": {"sites": {"Mg": {"Vzz_1e21_V_per_m2": 1.09, "asymmetry": 0.21, "isotope": "25Mg", "quadrupole_coupling_size_MHz": 5.24, "highest_NQR_line_MHz": 1.56}, "Hf": {"Vzz_1e21_V_per_m2": 7.01, "asymmetry": 0.7, "isotope": "177Hf", "quadrupole_coupling_size_MHz": 571, "highest_NQR_line_MHz": 116}, "Zn1": {"Vzz_1e21_V_per_m2": -4.49, "asymmetry": 0.61, "Vzz_axis": "along a", "isotope": "67Zn", "quadrupole_coupling_size_MHz": 13.2, "highest_NQR_line_MHz": 3.73}, "Zn2": {"Vzz_1e21_V_per_m2": 4.76, "asymmetry": 0.17, "Vzz_axis": "along c", "isotope": "67Zn", "quadrupole_coupling_size_MHz": 14.1, "highest_NQR_line_MHz": 4.19}, "Zn3": {"Vzz_1e21_V_per_m2": 3.99, "asymmetry": 0.34, "Vzz_axis": "at 82° to its shortest bond (to Zn)", "isotope": "67Zn", "quadrupole_coupling_size_MHz": 11.8, "highest_NQR_line_MHz": 3.45}, "Zn4": {"Vzz_1e21_V_per_m2": -6.44, "asymmetry": 0.29, "Vzz_axis": "towards a neighbouring Hf", "isotope": "67Zn", "quadrupole_coupling_size_MHz": 19.0, "highest_NQR_line_MHz": 5.61}}}, "ground_state": {"method": "r²SCAN", "program": "dft", "energy_above_hull_meV_per_atom": 51, "magnetic_order": "none"}, "notes_on_the_results": {"notes": ["At Mg and Hf, a coarser mesh of k-points may change the gradient by up to a quarter, or by 0.04 × 10²¹ V/m² where it is small."]}, "run_times": {"this_property": ["r²SCAN single point with electric field gradients, 2 runs (8 atoms): 23 s (1,536 k-points) and 39 s (3,024 k-points) on 16 vCPUs (AMD EPYC)."]}}